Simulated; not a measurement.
{"material": "amorphous SiO₂/largely crystalline HfO₂ with an oxide layer of 50% Pr and 50% Zr", "family": "dipole layers between amorphous silica and largely crystalline hafnia", "design": {"dopant": "Zr", "codopant": "Pr", "share": 50}, "added_cations_1e14_per_cm2": {"Pr": 3.63, "Zr": 3.63}, "method": "Learned potentials made this structure. NEP89 quenched the two films, and PET-MAD relaxed them, and then, with every mass set to 25 u, melted the middle of the stack at 5000 K, held it at 3200 K for 4.5 ps, cooled it to 1400 K in 9 ps and then to 100 K, and relaxed it. r²SCAN in our DFT code at 500 eV (PAW, Γ point, dipole correction) then relaxed it for up to 12 steps, towards 0.12 eV/Å. Atoms tagged 0 stayed where the potentials put them, and those tagged 2 moved as one body. The undoped stacks' and crystalline oxides' values were calculated beforehand in our DFT code, with the same PAW files. A threshold shift is the vacuum step of a blank, which is the same stack with a layer of HfO₂, less this stack's. The learned potential is poor for open 4f shells, so it melted La in place of Pr, and only the DFT relaxation tells the two apart. There Pr is trivalent, with its 4f electrons held in the core, so their levels are left out of the gap.", "check_against_measurements": "This method missed its check: for six elements, differences between mean shifts were 0.32 V off, where 0.25 was allowed and predicting no change gives 0.44. That supports a large change's direction, and not its size. The other quantities are unchecked. No measured shift was compared for Pr. No measured shift was compared for Zr.", "limits": "There is no silicon channel, gate metal or fixed charge, and the layer was put at the interface by hand. The potentials have no explicit long-range electrostatics. PET-MAD's energies favour large dipoles more than r²SCAN's do, so it probably exaggerates differences between layers. The slab's free faces can set its gap. The melt's height is fixed by an assumed volume for each oxide, which the added thickness mostly repeats.", "note": "This is one small glass. Its step scatters from glass to glass by 0.6 to 1.2 V, depending on the layer, so only the mean of many is a prediction. A state's shares are as our DFT code divides it among the atoms, and another division would give other shares.", "caution": "Some of these results are doubtful; see the notes after them.", "zero_of_the_shifts": "The blank only adds HfO₂ to HfO₂, which should shift nothing, yet its vacuum step lies 0.26 ± 0.05 V from that of the stack with no layer, for an unknown cause. So the zero of these shifts is unsure by about that much, and those from the blank were mostly more negative than the measured ones.", "threshold_shift_of_all_cells_V": {"mean": -0.477, "standard_error": 0.066, "cells": 127, "mean_from_the_stack_with_no_layer": -0.214}, "r2SCAN": {"vacuum_step_hafnia_less_silica_eV": -1.614, "slab_gap_eV": 4.352, "highest_filled_state_shares": {"O": 0.95, "Si": 0.0, "Hf": 0.05, "Zr": 0.0, "Pr": 0.0}, "lowest_empty_state_shares": {"O": 0.39, "Si": 0.0, "Hf": 0.61, "Zr": 0.0, "Pr": 0.0}, "threshold_shift_V": -0.282, "largest_force_left_eV_per_angstrom": 0.077, "dopants": {"Pr": {"effective_coordination_number": 5.93, "oxygen_bond_angstrom": 2.441, "share_of_its_oxygens_on_Si": 0.39, "share_of_its_oxygens_on_Hf": 0.61}, "Zr": {"effective_coordination_number": 5.52, "oxygen_bond_angstrom": 2.084, "share_of_its_oxygens_on_Si": 0.39, "share_of_its_oxygens_on_Hf": 0.56}}, "Si_O_Si_bridges": 42, "oxygens_on_one_Si": 12, "O_O_bonds": 0}, "structure_from_the_learned_potentials": {"cell_angstrom": [10.5, 10.5, 29.0], "elements": "O O O O Si Si O Si Si Si Si O O Si O O O O Si O O O Si O O O Si Si O Si Si Si Si O O O O Si O O O Si O Si O O O O Si O O O O O O Si Si O Si O O O O O Si O O O O Si O O Hf O O O O O O O O O O O O O O Hf O Hf O Hf O O Hf O O O O O Hf Hf O Hf O O O O O Hf O Hf Hf Hf O Hf O Hf O Hf O O O O O O Hf Hf Hf O Hf O O O Hf Hf Hf O O O O Hf Hf O O O Zr O O O O O Pr Zr Zr O O Pr O O Pr O O Pr Zr O", "tags": "1110011010111111010010010010010001010111011110111000001101001110101001011121111211222112221122121211212122222221122212121212111222121121211211121111111111111111111111", "positions_angstrom": [[1.497, 3.998, 11.059], [1.961, 6.378, 12.994], [0.739, 3.998, 13.726], [1.158, 9.436, 7.133], [10.282, 9.322, 7.94], [7.973, 6.416, 11.588], [4.082, 2.676, 11.815], [3.871, 9.848, 6.448], [0.828, 3.208, 12.33], [7.702, 5.45, 6.399], [3.844, 0.217, 9.362], [7.004, 8.153, 15.07], [1.377, 6.503, 10.414], [2.593, 6.495, 14.509], [3.118, 8.318, 11.649], [9.841, 2.729, 11.906], [6.388, 6.367, 6.2], [9.394, 1.138, 14.399], [8.786, 3.986, 8.792], [4.925, 8.612, 6.278], [10.251, 4.601, 9.181], [4.45, 1.598, 8.769], [5.206, 7.167, 6.961], [9.273, 10.274, 11.906], [5.641, 7.363, 8.526], [8.546, 9.056, 5.36], [6.236, 9.349, 14.3], [4.771, 2.083, 7.256], [7.656, 3.997, 5.665], [1.206, 5.008, 9.803], [1.164, 9.407, 5.522], [3.706, 4.853, 7.856], [9.131, 0.048, 5.763], [4.976, 4.867, 8.889], [3.899, 6.18, 6.92], [8.04, 3.386, 10.072], [9.299, 10.493, 7.392], [8.552, 3.627, 11.582], [9.716, 8.988, 14.098], [7.354, 10.452, 13.745], [9.624, 7.906, 7.479], [9.828, 8.97, 11.088], [5.377, 10.105, 15.438], [9.0, 10.302, 13.517], [4.79, 9.896, 10.445], [0.422, 7.996, 5.114], [2.662, 0.772, 10.358], [6.955, 5.985, 10.406], [5.49, 6.21, 9.7], [3.931, 3.467, 7.024], [6.352, 2.299, 7.124], [4.395, 0.877, 6.213], [0.125, 0.099, 5.056], [2.744, 9.601, 5.263], [4.109, 5.892, 14.397], [3.059, 1.463, 11.805], [9.46, 7.758, 5.844], [0.62, 8.438, 11.872], [7.792, 2.586, 6.47], [8.871, 6.288, 5.623], [9.051, 5.19, 11.701], [7.179, 6.29, 13.016], [8.674, 7.812, 11.192], [8.246, 1.367, 5.48], [4.273, 9.384, 11.926], [8.867, 2.793, 7.681], [1.697, 1.862, 12.601], [2.251, 5.004, 8.555], [7.91, 5.144, 8.005], [1.814, 7.37, 11.717], [3.472, 9.816, 8.036], [10.26, 9.356, 9.564], [1.673, 2.844, 18.046], [3.055, 4.542, 18.265], [1.434, 9.525, 23.941], [8.614, 4.207, 14.833], [5.943, 1.234, 18.634], [0.864, 0.906, 18.317], [5.797, 3.976, 18.493], [6.676, 6.027, 23.944], [3.025, 9.526, 20.247], [8.347, 2.57, 20.259], [1.748, 7.775, 22.124], [9.491, 9.53, 23.891], [9.488, 6.034, 23.899], [0.441, 2.763, 19.842], [2.17, 7.976, 15.031], [5.529, 0.777, 23.512], [4.278, 4.284, 21.931], [8.12, 6.03, 22.422], [0.414, 9.476, 19.882], [4.519, 7.766, 19.751], [4.278, 0.777, 21.926], [7.004, 4.279, 22.128], [7.005, 5.974, 18.562], [7.003, 0.778, 22.128], [3.046, 6.03, 20.272], [4.234, 6.037, 23.889], [8.298, 7.527, 18.265], [8.409, 4.359, 18.284], [5.532, 4.279, 23.516], [1.843, 9.475, 18.428], [7.002, 7.779, 22.13], [4.329, 4.383, 19.856], [1.752, 0.777, 22.124], [9.531, 0.779, 21.938], [9.49, 2.528, 23.893], [6.677, 9.529, 23.944], [1.749, 4.281, 22.118], [2.866, 9.526, 22.408], [4.235, 9.53, 23.881], [4.391, 0.574, 19.708], [9.944, 0.817, 19.921], [0.286, 0.777, 23.519], [9.53, 4.281, 21.939], [5.528, 7.778, 23.516], [0.567, 7.801, 17.858], [0.286, 4.278, 23.52], [6.687, 5.586, 16.456], [0.284, 7.776, 23.522], [3.416, 2.489, 20.061], [1.433, 6.024, 23.942], [8.45, 9.548, 20.284], [1.433, 2.531, 23.935], [8.326, 6.016, 20.308], [1.186, 10.083, 16.27], [7.561, 2.546, 14.501], [2.869, 6.028, 22.411], [8.118, 9.529, 22.42], [4.236, 2.529, 23.88], [9.731, 4.407, 19.803], [6.677, 2.528, 23.94], [3.488, 0.096, 17.936], [8.758, 0.906, 18.345], [8.121, 2.528, 22.418], [9.556, 7.875, 19.782], [2.868, 2.53, 22.406], [5.59, 9.449, 19.837], [0.544, 4.615, 17.903], [9.531, 7.776, 21.938], [0.36, 6.16, 19.991], [1.76, 6.181, 18.577], [7.395, 2.546, 18.388], [4.278, 7.777, 21.928], [3.09, 2.494, 16.596], [7.318, 3.249, 12.539], [7.766, 6.273, 14.997], [5.599, 5.998, 20.088], [5.708, 3.16, 14.702], [3.642, 0.197, 12.728], [3.041, 7.756, 18.313], [4.532, 6.256, 10.974], [6.939, 9.445, 17.772], [0.105, 4.483, 15.526], [9.834, 0.846, 16.558], [9.726, 6.45, 15.546], [5.693, 7.496, 18.089], [3.276, 0.494, 15.524], [0.405, 2.649, 16.387], [1.922, 5.513, 15.68], [4.514, 4.397, 16.258], [9.136, 9.504, 16.574], [7.854, 2.025, 16.435], [5.082, 4.59, 12.456], [0.175, 8.327, 15.742], [5.41, 8.861, 12.961]]}, "structure_after_r2SCAN": {"cell_angstrom": [10.5, 10.5, 29.0], "elements": "O O O O Si Si O Si Si Si Si O O Si O O O O Si O O O Si O O O Si Si O Si Si Si Si O O O O Si O O O Si O Si O O O O Si O O O O O O Si Si O Si O O O O O Si O O O O Si O O Hf O O O O O O O O O O O O O O Hf O Hf O Hf O O Hf O O O O O Hf Hf O Hf O O O O O Hf O Hf Hf Hf O Hf O Hf O Hf O O O O O O Hf Hf Hf O Hf O O O Hf Hf Hf O O O O Hf Hf O O O Zr O O O O O Pr Zr Zr O O Pr O O Pr O O Pr Zr O", "tags": "1110011010111111010010010010010001010111011110111000001101001110101001011121111211222112221122121211212122222221122212121212111222121121211211121111111111111111111111", "positions_angstrom": [[1.431, 4.083, 11.053], [1.752, 6.445, 12.913], [0.71, 4.089, 13.712], [1.158, 9.436, 7.133], [10.282, 9.322, 7.94], [7.854, 6.527, 11.541], [3.953, 2.772, 11.767], [3.871, 9.848, 6.448], [0.743, 3.303, 12.317], [7.702, 5.45, 6.399], [3.798, 0.24, 9.348], [6.84, 8.336, 15.051], [1.275, 6.585, 10.322], [2.414, 6.65, 14.398], [2.91, 8.431, 11.619], [9.732, 2.872, 11.934], [6.388, 6.367, 6.2], [9.154, 1.282, 14.226], [8.786, 3.986, 8.792], [4.925, 8.612, 6.278], [10.238, 4.614, 9.153], [4.45, 1.598, 8.769], [5.206, 7.167, 6.961], [9.113, 10.402, 11.766], [5.641, 7.363, 8.526], [8.546, 9.056, 5.36], [6.05, 9.486, 14.239], [4.771, 2.083, 7.256], [7.656, 3.997, 5.665], [1.174, 5.062, 9.769], [1.164, 9.407, 5.522], [3.706, 4.853, 7.856], [9.131, 0.048, 5.763], [4.938, 4.874, 8.921], [3.899, 6.18, 6.92], [8.011, 3.417, 10.053], [9.299, 10.493, 7.392], [8.466, 3.776, 11.549], [9.425, 9.111, 13.953], [7.116, 10.564, 13.56], [9.624, 7.906, 7.479], [9.673, 9.055, 11.03], [5.222, 10.285, 15.368], [8.759, 10.443, 13.359], [4.698, 9.917, 10.457], [0.422, 7.996, 5.114], [2.592, 0.834, 10.298], [6.822, 5.961, 10.437], [5.395, 6.251, 9.695], [3.931, 3.467, 7.024], [6.352, 2.299, 7.124], [4.395, 0.877, 6.213], [0.125, 0.099, 5.056], [2.744, 9.601, 5.263], [3.921, 6.027, 14.244], [2.949, 1.55, 11.74], [9.46, 7.758, 5.844], [0.405, 8.461, 11.864], [7.792, 2.586, 6.47], [8.871, 6.288, 5.623], [8.968, 5.336, 11.656], [7.057, 6.452, 12.964], [8.473, 7.938, 11.081], [8.246, 1.367, 5.48], [4.109, 9.438, 11.911], [8.867, 2.793, 7.681], [1.577, 1.922, 12.539], [2.251, 5.004, 8.555], [7.91, 5.144, 8.005], [1.634, 7.448, 11.65], [3.472, 9.816, 8.036], [10.239, 9.389, 9.55], [1.503, 2.989, 17.887], [2.837, 4.738, 18.031], [1.124, 9.712, 23.685], [8.452, 4.364, 14.749], [5.717, 1.399, 18.421], [0.676, 1.072, 18.148], [5.549, 4.141, 18.281], [6.367, 6.214, 23.687], [2.752, 9.722, 20.006], [8.061, 2.779, 20.028], [1.439, 7.962, 21.868], [9.182, 9.717, 23.635], [9.179, 6.221, 23.642], [0.177, 2.945, 19.642], [2.001, 8.155, 14.854], [5.22, 0.964, 23.256], [3.969, 4.472, 21.675], [7.811, 6.218, 22.166], [0.15, 9.642, 19.661], [4.261, 7.95, 19.51], [3.969, 0.964, 21.67], [6.695, 4.466, 21.872], [6.741, 6.15, 18.342], [6.694, 0.966, 21.871], [2.766, 6.214, 20.024], [3.925, 6.224, 23.633], [8.064, 7.662, 17.987], [8.174, 4.532, 18.024], [5.223, 4.466, 23.259], [1.597, 9.65, 18.212], [6.693, 7.966, 21.874], [4.075, 4.576, 19.619], [1.442, 0.964, 21.868], [9.221, 0.966, 21.681], [9.181, 2.716, 23.636], [6.368, 9.716, 23.688], [1.44, 4.468, 21.862], [2.557, 9.714, 22.152], [3.926, 9.717, 23.625], [4.143, 0.752, 19.458], [9.732, 1.0, 19.703], [-0.023, 0.964, 23.262], [9.22, 4.468, 21.682], [5.219, 7.965, 23.26], [0.33, 7.993, 17.634], [-0.023, 4.465, 23.263], [6.418, 5.73, 16.267], [-0.026, 7.963, 23.266], [3.109, 2.67, 19.762], [1.123, 6.211, 23.686], [8.158, 9.706, 20.004], [1.124, 2.718, 23.679], [8.052, 6.193, 20.058], [0.975, 10.284, 16.043], [7.36, 2.731, 14.375], [2.56, 6.216, 22.154], [7.809, 9.716, 22.164], [3.926, 2.717, 23.624], [9.474, 4.592, 19.556], [6.368, 2.716, 23.683], [3.262, 0.245, 17.703], [8.553, 1.116, 18.15], [7.811, 2.716, 22.162], [9.293, 8.054, 19.52], [2.558, 2.717, 22.15], [5.32, 9.632, 19.626], [0.323, 4.76, 17.708], [9.222, 7.963, 21.682], [0.094, 6.349, 19.728], [1.514, 6.364, 18.317], [7.154, 2.722, 18.173], [3.969, 7.964, 21.672], [2.88, 2.651, 16.402], [7.168, 3.452, 12.439], [7.602, 6.46, 14.925], [5.329, 6.176, 19.869], [5.508, 3.339, 14.544], [3.519, 0.291, 12.686], [2.8, 7.937, 18.072], [4.383, 6.389, 10.911], [6.726, 9.633, 17.583], [-0.073, 4.65, 15.438], [9.622, 1.03, 16.366], [9.576, 6.618, 15.404], [5.453, 7.683, 17.881], [3.073, 0.64, 15.334], [0.197, 2.796, 16.244], [1.774, 5.723, 15.632], [4.265, 4.565, 16.078], [8.976, 9.681, 16.439], [7.621, 2.137, 16.253], [4.962, 4.705, 12.386], [-0.017, 8.507, 15.545], [5.191, 8.887, 12.978]]}, "notes_on_the_results": {"known_limit": "Where our DFT code holds a lanthanide's 4f shell in the core, it uses pslibrary's PAW files with an added f projector. That projector was set by agreement with VASP, so a repeat in VASP isn't wholly independent. "}, "run_times": ["melt and quench of 2 cells with the learned potential PET-MAD, 64 runs (166 atoms): 2,256 to 5,454 s each on 4 vCPUs (AMD EPYC, Intel Xeon).", "r²SCAN relaxation in our DFT code, 128 runs (166 atoms): 138 to 1,035 s each on 16 vCPUs (AMD EPYC, Intel Xeon).", "HSE06 single point in our DFT code, 4 runs (166 atoms): 427 to 1,024 s each on 16 vCPUs (AMD EPYC, Intel Xeon)."]}